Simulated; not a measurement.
{"material": "amorphous SiO₂/largely crystalline HfO₂ with an oxide layer of 75% Sr and 25% B", "family": "dipole layers between amorphous silica and largely crystalline hafnia", "design": {"dopant": "B", "codopant": "Sr", "share": 75}, "added_cations_1e14_per_cm2": {"B": 1.81, "Sr": 5.44}, "method": "Learned potentials made this structure. NEP89 quenched the two films, and PET-MAD relaxed them, and then, with every mass set to 25 u, melted the middle of the stack at 5000 K, held it at 3200 K for 4.5 ps, cooled it to 1400 K in 9 ps and then to 100 K, and relaxed it. r²SCAN at 500 eV (PAW, Γ point, dipole correction) then relaxed it for up to 12 steps, towards 0.12 eV/Å. Atoms tagged 0 stayed where the potentials put them, and those tagged 2 moved as one body. The undoped stacks' and crystalline oxides' values were calculated beforehand in the DFT code, with the same PAW files. A threshold shift is the vacuum step of a blank, which is the same stack with a layer of HfO₂, less this stack's.", "check_against_measurements": "This method missed its check: for six elements, differences between mean shifts were 0.32 V off, where 0.25 was allowed and predicting no change gives 0.44. That supports a large change's direction, and not its size. The other quantities are unchecked. No measured shift was compared for B. Measured with Sr alone, in other stacks: the most negative of five caps of unknown dose (Kirsch et al., Applied Physics Letters, 2008), whose shifts were 0.25 to 0.6 V in size (Sivasubramani et al., VLSI Symposium 2007).", "limits": "There is no silicon channel, gate metal or fixed charge, and the layer was put at the interface by hand. The potentials have no explicit long-range electrostatics. PET-MAD's energies favour large dipoles more than r²SCAN's do, so it probably exaggerates differences between layers. The slab's free faces can set its gap. The melt's height is fixed by an assumed volume for each oxide, which the added thickness mostly repeats.", "note": "This is one small glass. Its step scatters from glass to glass by 0.6 to 1.2 V, depending on the layer, so only the mean of many is a prediction. A state's shares are as the DFT code divides it among the atoms, and another division would give other shares.", "zero_of_the_shifts": "The blank only adds HfO₂ to HfO₂, which should shift nothing, yet its vacuum step lies 0.26 ± 0.05 V from that of the stack with no layer, for an unknown cause. So the zero of these shifts is unsure by about that much, and those from the blank were mostly more negative than the measured ones.", "threshold_shift_of_all_cells_V": {"mean": -0.932, "standard_error": 0.089, "cells": 127, "mean_from_the_stack_with_no_layer": -0.661}, "r2SCAN": {"vacuum_step_hafnia_less_silica_eV": -0.401, "slab_gap_eV": 3.984, "highest_filled_state_shares": {"Si": 0.0, "O": 0.94, "Hf": 0.06, "Sr": 0.0, "B": 0.0}, "lowest_empty_state_shares": {"Si": 0.02, "O": 0.44, "Hf": 0.52, "Sr": 0.02, "B": 0.0}, "threshold_shift_V": -0.84, "largest_force_left_eV_per_angstrom": 0.048, "dopants": {"B": {"effective_coordination_number": 2.98, "oxygen_bond_angstrom": 1.373, "share_of_its_oxygens_on_Si": 0.5, "share_of_its_oxygens_on_Hf": 0.33}, "Sr": {"effective_coordination_number": 5.54, "oxygen_bond_angstrom": 2.561, "share_of_its_oxygens_on_Si": 0.62, "share_of_its_oxygens_on_Hf": 0.54}}, "Si_O_Si_bridges": 40, "oxygens_on_one_Si": 16, "O_O_bonds": 0}, "structure_from_the_learned_potentials": {"cell_angstrom": [10.5, 10.5, 29.0], "elements": "Si Si O O O O Si Si O Si Si Si O O Si O O O O O Si Si Si O Si Si O O Si Si O Si O O O O O Si Si O O O O O O O O O O O Si O Si O O O Si O O O Si O O O O O O O O Si Si O O O O O Hf Hf Hf O O O Hf O O O O O Hf O Hf O Hf O O O O Hf O O Hf O Hf Hf Hf O O Hf Hf O Hf O O O O O Hf O O O O O Hf Hf Hf O Hf O Hf O O O O O O Hf O O O O O Hf O Hf Sr Sr O O O Sr B O O B O O O Sr O Sr Sr", "tags": "11101110100010000010101010011111000100001110011001001010010111100110010111211111121212222121212112221222111211222212111221212112221111222222112111111111111111111", "positions_angstrom": [[0.637, 9.959, 14.128], [8.156, 1.044, 9.278], [2.243, 5.754, 9.625], [2.651, 1.291, 7.258], [5.409, 9.483, 13.45], [9.359, 3.993, 11.059], [7.002, 9.364, 13.494], [8.625, 1.405, 6.149], [0.023, 6.813, 15.146], [2.862, 2.906, 7.189], [1.826, 6.92, 8.542], [10.411, 3.842, 6.099], [6.774, 4.279, 11.391], [6.499, 3.457, 7.422], [7.624, 4.631, 7.466], [4.256, 3.054, 6.267], [7.015, 5.874, 6.642], [8.949, 10.359, 5.726], [1.748, 8.847, 14.438], [7.37, 8.236, 5.6], [9.188, 0.559, 12.145], [3.783, 0.12, 7.296], [3.593, 4.826, 9.639], [3.461, 9.398, 6.265], [4.681, 7.146, 16.831], [7.291, 8.768, 8.807], [8.755, 1.414, 7.792], [10.235, 4.425, 13.629], [10.286, 3.4, 12.295], [7.919, 3.926, 10.321], [9.438, 2.053, 12.804], [5.445, 7.027, 10.288], [2.096, 7.242, 5.396], [6.136, 8.044, 7.917], [7.091, 1.838, 5.663], [0.585, 4.157, 18.221], [9.135, 4.276, 7.012], [0.604, 6.722, 5.883], [6.324, 7.329, 6.453], [3.176, 3.6, 8.647], [1.359, 0.945, 14.339], [7.754, 0.153, 12.777], [7.528, 2.415, 9.842], [7.843, 4.937, 9.03], [9.776, 2.42, 5.517], [7.763, 8.146, 12.674], [1.717, 8.32, 9.372], [1.421, 3.504, 6.682], [3.222, 7.095, 7.718], [1.268, 3.027, 11.937], [3.409, 7.758, 6.24], [8.639, 8.682, 7.848], [0.292, 6.015, 13.706], [4.869, 7.239, 5.731], [4.197, 8.051, 10.399], [10.0, 7.893, 5.618], [8.78, 8.806, 6.199], [2.751, 9.946, 11.285], [7.026, 10.352, 9.055], [1.874, 6.053, 13.472], [5.35, 4.712, 12.009], [4.063, 4.139, 11.072], [5.36, 6.362, 11.81], [5.224, 0.85, 7.071], [3.758, 9.966, 8.757], [5.175, 4.227, 13.495], [4.939, 5.763, 9.335], [0.204, 5.249, 5.262], [0.657, 6.54, 7.5], [3.04, 9.143, 9.956], [5.748, 2.313, 6.55], [9.155, 0.55, 10.492], [0.205, 1.014, 17.871], [7.81, 2.676, 16.387], [7.821, 2.483, 23.732], [7.372, 9.299, 15.097], [7.392, 7.747, 19.07], [1.847, 2.244, 18.235], [4.324, 7.707, 19.721], [3.59, 8.253, 16.278], [3.397, 1.074, 18.331], [2.571, 5.988, 23.726], [8.867, 8.041, 15.806], [10.263, 2.486, 23.675], [10.353, 8.114, 17.344], [7.823, 5.982, 23.727], [2.564, 9.487, 23.73], [10.216, 7.739, 21.718], [8.968, 7.735, 23.305], [6.141, 0.725, 18.003], [6.381, 9.483, 22.205], [7.798, 7.237, 17.203], [8.968, 0.732, 23.307], [0.801, 5.928, 20.087], [7.494, 4.23, 21.916], [9.968, 9.815, 15.229], [0.889, 2.252, 20.083], [3.715, 0.734, 23.305], [4.967, 0.733, 21.72], [7.496, 0.731, 21.919], [1.581, 7.686, 16.322], [4.967, 7.732, 21.718], [3.715, 7.736, 23.302], [3.717, 4.235, 23.307], [9.97, 0.602, 19.625], [8.752, 2.594, 19.388], [2.068, 5.817, 16.561], [1.131, 5.988, 22.199], [7.097, 2.466, 18.183], [6.158, 6.254, 20.023], [6.381, 5.982, 22.204], [7.495, 7.734, 21.917], [4.967, 4.233, 21.722], [10.218, 0.734, 21.719], [6.189, 9.252, 20.081], [10.264, 5.987, 23.672], [2.21, 5.521, 18.588], [5.101, 6.264, 15.583], [5.79, 2.521, 20.02], [2.245, 7.738, 21.911], [2.246, 0.737, 21.914], [8.877, 9.204, 19.331], [6.38, 2.48, 22.205], [4.949, 4.506, 19.554], [1.128, 9.488, 22.2], [6.179, 4.203, 17.981], [4.849, 0.47, 19.573], [10.259, 9.488, 23.675], [1.132, 2.486, 22.202], [2.57, 2.487, 23.731], [3.602, 1.641, 14.714], [3.237, 3.739, 18.743], [1.978, 7.604, 18.499], [8.918, 6.284, 19.449], [5.006, 9.483, 23.673], [8.968, 4.232, 23.303], [5.012, 2.483, 23.679], [5.014, 5.987, 23.678], [7.816, 9.483, 23.738], [2.246, 4.236, 21.916], [3.598, 9.469, 19.922], [9.789, 4.442, 19.672], [10.218, 4.232, 21.717], [0.082, 7.868, 19.391], [5.085, 10.326, 15.914], [3.099, 1.648, 12.144], [5.541, 8.115, 17.905], [3.465, 5.921, 20.268], [6.899, 7.805, 10.111], [6.934, 4.803, 15.482], [2.329, 1.641, 15.116], [4.203, 6.14, 18.047], [10.424, 10.109, 12.655], [8.518, 7.148, 13.209], [1.833, 2.468, 16.108], [0.798, 9.624, 20.089], [8.126, 6.644, 14.429], [9.826, 1.842, 15.633], [9.746, 6.805, 12.68], [3.541, 7.993, 12.973], [3.215, 4.502, 14.895]]}, "structure_after_r2SCAN": {"cell_angstrom": [10.5, 10.5, 29.0], "elements": "Si Si O O O O Si Si O Si Si Si O O Si O O O O O Si Si Si O Si Si O O Si Si O Si O O O O O Si Si O O O O O O O O O O O Si O Si O O O Si O O O Si O O O O O O O O Si Si O O O O O Hf Hf Hf O O O Hf O O O O O Hf O Hf O Hf O O O O Hf O O Hf O Hf Hf Hf O O Hf Hf O Hf O O O O O Hf O O O O O Hf Hf Hf O Hf O Hf O O O O O O Hf O O O O O Hf O Hf Sr Sr O O O Sr B O O B O O O Sr O Sr Sr", "tags": "11101110100010000010101010011111000100001110011001001010010111100110010111211111121212222121212112221222111211222212111221212112221111222222112111111111111111111", "positions_angstrom": [[0.389, 10.051, 13.949], [8.096, 1.091, 9.243], [2.244, 5.75, 9.612], [2.651, 1.291, 7.258], [5.151, 9.939, 13.17], [9.437, 3.96, 10.868], [6.737, 9.756, 13.288], [8.625, 1.405, 6.149], [-0.378, 7.063, 14.764], [2.862, 2.906, 7.189], [1.826, 6.92, 8.542], [10.411, 3.842, 6.099], [6.83, 4.293, 11.444], [6.499, 3.457, 7.422], [7.624, 4.631, 7.466], [4.256, 3.054, 6.267], [7.015, 5.874, 6.642], [8.949, 10.359, 5.726], [1.501, 8.947, 14.187], [7.37, 8.236, 5.6], [9.072, 0.726, 12.023], [3.783, 0.12, 7.296], [3.606, 4.844, 9.608], [3.461, 9.398, 6.265], [4.226, 7.332, 16.482], [7.291, 8.768, 8.807], [8.755, 1.414, 7.792], [10.012, 4.654, 13.4], [10.303, 3.531, 12.212], [7.918, 3.929, 10.308], [9.455, 2.179, 12.683], [5.424, 7.048, 10.263], [2.096, 7.242, 5.396], [6.136, 8.044, 7.917], [7.091, 1.838, 5.663], [0.115, 4.282, 17.844], [9.135, 4.276, 7.012], [0.604, 6.722, 5.883], [6.324, 7.329, 6.453], [3.176, 3.6, 8.647], [1.079, 1.019, 14.182], [7.581, 0.521, 12.632], [7.429, 2.444, 9.809], [7.843, 4.937, 9.03], [9.776, 2.42, 5.517], [7.492, 8.539, 12.468], [1.702, 8.326, 9.342], [1.421, 3.504, 6.682], [3.222, 7.095, 7.718], [1.353, 3.227, 12.114], [3.409, 7.758, 6.24], [8.639, 8.682, 7.848], [-0.065, 6.279, 13.34], [4.869, 7.239, 5.731], [4.18, 8.074, 10.399], [10.0, 7.893, 5.618], [8.78, 8.806, 6.199], [2.668, 9.976, 11.243], [7.026, 10.352, 9.055], [1.504, 6.35, 13.048], [5.358, 4.725, 11.982], [4.106, 4.138, 11.011], [5.362, 6.367, 11.768], [5.224, 0.85, 7.071], [3.758, 9.966, 8.757], [5.028, 4.265, 13.446], [4.931, 5.795, 9.288], [0.204, 5.249, 5.262], [0.657, 6.54, 7.5], [3.01, 9.153, 9.947], [5.748, 2.313, 6.55], [9.153, 0.667, 10.394], [-0.231, 1.131, 17.524], [7.42, 2.876, 16.104], [7.293, 2.624, 23.367], [7.046, 9.603, 14.891], [6.906, 7.87, 18.726], [1.401, 2.378, 17.898], [3.802, 7.855, 19.353], [3.149, 8.482, 16.038], [2.971, 1.219, 17.93], [2.043, 6.129, 23.36], [8.447, 8.2, 15.518], [9.735, 2.627, 23.31], [9.883, 8.144, 17.057], [7.295, 6.123, 23.362], [2.036, 9.628, 23.364], [9.688, 7.88, 21.353], [8.439, 7.876, 22.939], [5.739, 0.86, 17.687], [5.852, 9.624, 21.839], [7.318, 7.333, 16.841], [8.44, 0.873, 22.942], [0.318, 6.042, 19.713], [6.966, 4.37, 21.55], [9.716, 9.889, 15.041], [0.415, 2.393, 19.723], [3.187, 0.875, 22.94], [4.439, 0.874, 21.355], [6.968, 0.872, 21.553], [1.15, 7.868, 16.027], [4.439, 7.873, 21.353], [3.187, 7.877, 22.936], [3.189, 4.376, 22.941], [9.484, 0.725, 19.26], [8.285, 2.723, 19.06], [1.64, 5.994, 16.153], [0.603, 6.129, 21.833], [6.644, 2.621, 17.859], [5.652, 6.399, 19.668], [5.853, 6.123, 21.838], [6.967, 7.875, 21.551], [4.439, 4.374, 21.356], [9.69, 0.875, 21.354], [5.697, 9.406, 19.726], [9.736, 6.128, 23.307], [1.733, 5.644, 18.187], [4.644, 6.605, 15.128], [5.296, 2.66, 19.663], [1.717, 7.879, 21.545], [1.718, 0.878, 21.548], [8.39, 9.332, 18.954], [5.852, 2.621, 21.84], [4.46, 4.648, 19.199], [0.6, 9.628, 21.834], [5.734, 4.36, 17.659], [4.392, 0.606, 19.226], [9.731, 9.628, 23.309], [0.604, 2.627, 21.836], [2.042, 2.628, 23.365], [3.268, 1.85, 14.545], [2.769, 3.878, 18.372], [1.545, 7.734, 18.188], [8.42, 6.399, 19.1], [4.478, 9.624, 23.307], [8.44, 4.372, 22.937], [4.484, 2.624, 23.313], [4.485, 6.128, 23.313], [7.288, 9.624, 23.372], [1.718, 4.377, 21.55], [3.112, 9.633, 19.557], [9.319, 4.572, 19.3], [9.69, 4.373, 21.351], [-0.391, 7.985, 19.068], [4.666, 10.554, 15.685], [3.186, 1.648, 12.065], [5.095, 8.256, 17.582], [2.973, 6.047, 19.865], [6.898, 7.782, 10.08], [6.538, 5.091, 15.346], [1.974, 1.821, 14.892], [3.754, 6.26, 17.634], [10.188, 10.153, 12.487], [8.133, 7.41, 12.906], [1.408, 2.693, 15.801], [0.302, 9.757, 19.729], [7.69, 6.877, 14.091], [9.412, 1.958, 15.36], [9.308, 6.97, 12.326], [3.452, 8.066, 13.001], [2.692, 4.617, 14.384]]}, "run_times": ["melt and quench of 2 cells with the learned potential PET-MAD, 64 runs (161 atoms): 2,542 to 6,473 s each on 4 vCPUs (AMD EPYC, Intel Xeon).", "r²SCAN relaxation, 127 runs (161 atoms): 115 to 875 s each on 16 vCPUs (AMD EPYC, Intel Xeon).", "HSE06 single point, 4 runs (161 atoms): 391 to 465 s each on 16 vCPUs (AMD EPYC)."]}